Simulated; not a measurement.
{"formula": "Ru2Si", "space_group": "C2/m", "property": "optical response and colour of a metal", "method": {"name": "r²SCAN", "program": "dft", "known_error": "In our tests on 21 metals, its reflectance near 633 nm missed the measured one by 4 percentage points in the median, but by 19 to 28 in copper, TiN and AuAl₂, and in an earlier test by 38 in VN."}, "notes": ["The spectrum is that of independent particles, without local fields or spin–orbit coupling. The free electrons' damping isn't calculated, but taken as 0.1 eV. The transitions between bands are smeared by 0.1 eV, and their lifetimes, which would smooth peaks and dips, are left out.", "A reflectance is a flat surface's at normal incidence, and the colour is that of its mirror reflection in daylight. They and ε are means over polarisations. The film is free-standing and has that mean ε, and the sunlight is AM1.5G. The sphere is far smaller than the wavelength, and a value for a range is a mean over photon energy. The dip is the lowest clear local minimum from 390 to 750 nm, and its place is only rough.", "The lowest plasmon is taken as the first energy at which ε₁ rises through zero with an ε₂ under 2, or under 5 if that zero is sharp."], "caution": "The crystal's structure or ground state is in some doubt; see the notes after the results.", "structure": {"cell": {"a": 10.109, "b": 2.833, "c": 5.633, "beta": 105.68}, "sites": [["Ru", "4i", 0.0279, 0, 0.2722], ["Ru", "4i", 0.3087, 0, 0.3524], ["Si", "4i", 0.3549, 0, 0.9563]], "relaxed_in": "r²SCAN", "starting_structure": "a calculated one from the Alexandria database"}, "values": {"unscreened_plasma_energy_of_free_electrons_eV": 4.15, "least_unscreened_plasma_energy_over_polarisations_eV": 2.39, "polarisation_of_plasmon_and_onset": "in the direction in which the crystal conducts best", "lowest_plasmon_eV": null, "interband_onset_eV": null, "reflectance_percent": {"450 nm": 62, "550 nm": 59, "633 nm": 59, "650 nm": 58}, "permittivity_at_633_nm": {"ε1": 11, "ε2": 31}, "dip_in_reflectance": {"wavelength_nm": 700, "reflectance_percent": 58}, "interband_ε2": {"0.5 eV": 72, "0.75 eV": 46, "1 eV": 41, "1.25 eV": 37, "1.5 eV": 32, "2 eV": 31, "3 eV": 27, "5 eV": 8.4}, "colour_CIELAB": {"L*": 82, "a*": 0, "b*": -2, "C*": 2}, "sunlight_absorbed_by_an_opaque_piece_percent": 38, "daylight_through_a_10_nm_film_percent": 12, "width_of_hyperbolic_range_eV": 0.0, "absorption_of_a_small_sphere_in_water_um2_per_um3": {"400 to 700 nm": 8.0, "700 to 1350 nm": 3.3}, "mean_interband_ε2_from_800_to_2500_nm": 44}, "ground_state": {"method": "r²SCAN", "program": "dft", "energy_above_hull_meV_per_atom": 61, "magnetic_order": "none"}, "notes_on_the_results": {"notes": ["The free electrons' plasma energy is 4.15 eV (5.0 along b, 4.6 along a and 2.4 perpendicular to the ab plane). The plasmon is given for light polarised in the direction in which the crystal conducts best. That polarisation's ε₁ first rises through zero at 0.82 eV, but with an ε₂ of 47 that is too damped to count as a plasmon. That polarisation has no plasmon up to 24 eV.", "For light polarised in the direction in which the crystal conducts best, the ε₂ of the transitions between bands is already over 1 at 0.3 eV, the lowest energy that is looked at, so no onset is given.", "At 633 nm, depending on the polarisation, the reflectance runs from 57 to 60%, a contrast of 3 points.", "The absorption of a small sphere of it in water has no strong, clear peak between 0.5 and 5 eV, but rises to 64 μm² per μm³ by 5 eV. The sphere's plasmon needs ε₁ near −3.5 and a small ε₂.", "From 5.87 eV to 8 eV, the highest that is looked at, ε₁ is negative for one polarisation and positive for another, and that is the widest of several such stretches. But to count as hyperbolic it has to be larger in size than ε₂ in both, and no such range is 0.05 eV wide. Within that stretch it comes nearest at 7.48 eV, where ε is −1.5 + 5.9i at 29° from c and 1.1 + 6.7i along b.", "The remaining notes are on the crystal's structure and ground state.", "Another structure of this formula, one from the Materials Project in space group Pnma, lies 22 meV per atom below the crystal."]}, "run_times": {"this_property": ["r²SCAN single point with independent-particle optics (6 atoms, 900 k-points, 450-point k-mesh for the optics, 84 bands, k·p interpolation between the k-points): 79 s on 4 vCPUs (AMD EPYC)."]}}